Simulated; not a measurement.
{"fragment": "Ru(chd)(CO)3", "formula": "RuC9H8O3", "covered_by": "NH*, 10 in the cell, or 5.9 a nm²", "abbreviations": {"chd": "1,3-cyclohexadiene, C6H8"}, "face": "Ru(10-15)", "about": "Part of a network of reactions for the thermal atomic layer deposition of Ru on itself. The slab was cut from the crystal at rev-vdW-DF2's lattice (a = 2.711, c = 4.276 Å), and is 7.2 Å thick, with its lowest 50% of atoms held. It has narrow (0001) terraces, between steps of both close-packed sorts. In rev-vdW-DF2's tests of this slab with Cl, CO and an adatom, a finer k-mesh than the energies' moved an energy of adsorption by up to 0.01 eV (0.6%), a wider cell (where the site was the same) by 0.01 eV (0.6%), and more held layers by 0.13 eV (7.0%), where the percentages are of those energies' mean size.", "method": "Plane-wave PAW DFT in our DFT code. rev-vdW-DF2 made the structures and vibrations, from starts that learned potentials proposed, and r²SCAN+rVV10, optB88-vdW and RPBE are single points on those structures. optB88-vdW is close kin to rev-vdW-DF2, so their agreement shows little. RPBE has no dispersion, so it binds large fragments too weakly, to the slab and to each other. A star marks what is adsorbed. Energies are electronic, with no zero-point energy unless they say so. PET-MAD ran with D3 dispersion. The slab is Ru100, with its lowest 50 atoms held, in a cell of 1.69 nm² by 27.5 Å, with a dipole correction. Its k-mesh is 2×2 shifted for structures and 2×2 shifted for energies, which are extrapolated from a Gaussian smearing of 0.2 eV. Each energy had a search for lower electronic states. rev-vdW-DF2's also tested for a magnet, and the other methods have spin only where it found one. In a bond or a structure the slab's atoms are marked (s) and the layer's (l), and z is from the slab's highest atom under the layer alone. Atoms count as bonded within 1.22 times the sum of their covalent radii plus 0.1 Å, and hollows of different stacking aren't told apart. Wavenumbers are with the slab held still, so by the reduced mass the stretch of a bond to one of its atoms is too low, by up to about half where that atom is much the lighter. The layer is held still too, so the stretch of a heavy atom's bond to one of its light atoms can be several times too low. The layer's copies are spectators, and whatever the equation names is added to them. Every structure has that same count, which stay whole on the slab but are arranged anew, and its energy is taken against the layer alone, as its own search arranged it, which needn't be the lowest way. What is added can squeeze the spectators into the rest of a small cell, which can cost more than on a wide face at this coverage. Only a metal atom that is added, bare or in a complex, may bond to spectators, and not if one of its ligands is their like. Any other bond to one counts as another species, and so as another step. Whether such a layer would form, or last at a process's temperature, isn't tested here.", "the_layer_alone_in_rev-vdW-DF2": {"copies_by_their_bonds": {"N to 3 Ru": 8, "N to 4 Ru": 2}}, "known_errors": ["Against 9 binding energies of H, O and small molecules on Ru, Rh and Ir, derived from measurements, the mean absolute error was 0.33 eV (29% of the mean size) in rev-vdW-DF2, 0.49 (43%) in r²SCAN+rVV10, 0.33 (29%) in optB88-vdW and 0.29 (25%) in RPBE. In rev-vdW-DF2, all of them were too strong. RPBE's error is mostly that of NH₃ and two alkanes, which it binds too weakly or not at all. In rev-vdW-DF2, 7 differences between them of over 0.2 eV (0.61 on average) were 25% off, and 100% had the right sign. So rev-vdW-DF2 missed our pass mark (0.2 eV and 25%, with differences under 50% off and 85% right in sign). Trends between faces are barely tested. No measured case had a halogen, a precursor or a large ligand, or was on Mo or a compound.", "In all 26 whole reactions that were checked against tabulated enthalpies (of metal halides, carbonyls and RuO₄), all four methods put the way from the gaseous precursor to the film too far uphill, by a mean 1.6 to 1.9 eV a molecule (47% to 57% of the mean size). Their spread doesn't show this error, and how it's shared among the steps is unknown.", "That check is of clean faces. Among spectators only two values were checked, water's binding among O on Ru and CO's barrier to burning among O on Rh (with 0.44 of a layer, against the measured 0.5), and the mean absolute error was 0.18 eV (20% of the mean size) in rev-vdW-DF2, 0.33 (37%) in r²SCAN+rVV10, 0.18 (21%) in optB88-vdW and 0.27 (30%) in RPBE. These are too few for a pass.", "A lower arrangement may exist. A fragment that is no step's reactant has seldom had such a start.", "Of 161 random states and tops on covered faces, a search twice as long from another seed found one lower by over 0.1 eV for 29 (18%), by 1.12 eV at most, and only a higher one for 25. It found one for 1 of the 2 that had none.", "In 14 random cases with no spin in the narrower cells, VASP's r²SCAN+rVV10 gave the saddles' heights over their two ends within 0.008 eV of this program's on average (1.0% of their mean size), and 0.04 eV at worst."], "search": "The learned potential PET-MAD relaxed 56 starts, and then 32 changes to the lowest. The starts brought the free molecule down onto the layer or into a hole in it, or took its poses from the clean face, so a lower form may lie behind a barrier. One more had DFT's state on the clean face, held while the spectators settled. Some were set aside, as it broke up (2 starts). Another learned potential relaxed the lowest again. DFT relaxed 5 of the proposed structures.", "reaction": "Ru(chd)(CO)3(g) → Ru(chd)(CO)3*", "its_energy_eV": {"covered": {"rev-vdW-DF2": -2.73, "r²SCAN+rVV10": -3.2, "optB88-vdW": -2.75, "RPBE": -0.4, "range": "2.80 eV, 123% of their mean size (0.47 eV without RPBE)", "signs": "agree"}, "clean": {"rev-vdW-DF2": -4.4, "r²SCAN+rVV10": -5.06, "optB88-vdW": -4.28, "RPBE": -1.91}}, "rise_from_the_clean_face_eV": {"rev-vdW-DF2": 1.66, "r²SCAN+rVV10": 1.85, "optB88-vdW": 1.53, "RPBE": 1.51, "range": "0.34 eV, 21% of their mean size (0.32 eV without RPBE)", "signs": "agree"}, "entrance": "PET-MAD pressed the molecule through the layer onto the slab and lifted it off in several ways, and DFT relaxed only the highest point of the lowest one or two, with the height of its centre held and springs that keep its bonds from stretching far, which can raise it. A point whose layer then moved by over 0.8 Å is passed over, so the easiest way in may be lower. It lay 3.3 Å from the slab, and at -0.43 eV against the free molecule in rev-vdW-DF2. So no clear barrier over the gas was seen, but the potential may hide one further in.", "in_rev-vdW-DF2": {"bonded": "Ru to 2 Ru; C to 1 Ru (×2); O to 1 Ru (×2); C to 3 Ru", "bonded_on_the_clean_face": "Ru to 3 Ru; C to 1 Ru (×2); C to 2 Ru (×2); O to 1 Ru (×2)", "bonds_to_the_slab_Å": {"Ru1–Ru(s)": [2.64, 2.7], "C16–Ru(s)": [2.03], "C18–Ru(s)": [1.99], "O19–Ru(s)": [2.26], "C20–Ru(s)": [2.17, 2.26, 2.3], "O21–Ru(s)": [2.27]}, "own_bonds_Å": {"Ru1–C2": 2.18, "Ru1–C4": 2.17, "C2–C4": 1.43, "Ru1–C6": 2.23, "C4–C6": 1.43, "C6–C8": 1.51, "C8–C11": 1.54, "Ru1–C14": 2.26, "C2–C14": 1.43, "C11–C14": 1.51, "Ru1–C16": 2.07, "C16–O17": 1.2, "Ru1–C18": 2.03, "C18–O19": 1.23, "Ru1–C20": 2.02, "C20–O21": 1.25}, "bader_charge_e": -1.27, "bader_charges_e": {"Ru1": 0.69, "C2": -0.1, "C4": -0.11, "C6": -0.1, "C8": 0.06, "C11": 0.06, "C14": -0.1, "C16": 0.64, "O17": -1.16, "C18": 0.58, "O19": -1.14, "C20": 0.39, "O21": -1.11}, "work_function_eV": {"the_layer_alone": 3.76, "with_it": 3.87}, "wavenumbers_cm-1": "45 59 60 75 101 116 138 150 160 176 214 230 254 283 307 334 354 385 389 400 422 442 448 451 485 523 537 546 613 782 803 822 837 870 895 908 967 994 1010 1054 1105 1126 1169 1221 1249 1301 1321 1390 1413 1415 1434 1444 1449 1523 1685 2887 2902 2951 2976 3039 3042 3077 3091", "to_the_nearest_spectators_Å": ["O21–H(l) 2.14", "H15–H(l) 2.42", "O17–H(l) 2.58"], "structure_Å": "Ru1 0.00 0.00 2.23; C2 -0.62 0.40 4.28; H3 -1.04 1.38 4.50; C4 0.80 0.18 4.25; H5 1.51 0.99 4.44; C6 1.19 -1.11 3.76; H7 2.25 -1.23 3.50; C8 0.46 -2.36 4.17; H9 0.87 -2.73 5.13; H10 0.68 -3.15 3.43; C11 -1.06 -2.12 4.28; H12 -1.40 -2.28 5.32; H13 -1.61 -2.83 3.66; C14 -1.41 -0.71 3.86; H15 -2.47 -0.51 3.69; C16 -1.47 1.34 1.65; O17 -2.50 1.76 2.11; C18 -0.42 -1.65 1.13; O19 -1.34 -2.45 1.12; C20 1.59 0.71 1.21; O21 2.68 1.28 1.40; Ru(s) 1.08 -1.01 -0.02; Ru(s) -0.24 1.45 0.04; Ru(s) -2.09 -2.74 -0.99; Ru(s) 2.36 1.23 -0.85; H(l) 4.45 2.37 0.88; H(l) -3.72 -0.73 1.62; H(l) -5.02 1.80 1.61"}, "notes": ["Ru(chd)(CO)3* is bound differently on the clean face (Ru to 3 Ru; C to 1 Ru (×2); C to 2 Ru (×2); O to 1 Ru (×2)), so the two faces' values are of unlike states."], "doubts": ["Some of these results are doubtful; see the notes after them."], "notes_on_the_results": {"doubts": ["In rev-vdW-DF2 2 of 5 starts of Ru(chd)(CO)3* didn't stay as they were. The lowest of those became Ru(chd)(CO)2* + CO*, 0.09 eV below the given state, which may be short-lived.", "In rev-vdW-DF2 1 of 5 starts of Ru(chd)(CO)3* on the clean face didn't stay as they were. The lowest of those became Ru(chd)(CO)2* + CO*, 0.67 eV below the given state, which may be short-lived.", "On PET-MAD 11 of 64 starts of Ru(chd)(CO)3* on the clean face broke up, so it may split as it lands. Its state is only the lowest that stayed whole."]}, "run_times": ["a search for a fragment's layers with the learned potential PET-MAD (170 atoms): 4,888 s on 16 vCPUs (AMD EPYC).", "anneals by molecular dynamics, and relaxations with a learned potential, and not DFT (120 atoms): 128 s on one shared H100.", "relaxations with a learned potential, and not DFT, 2 runs (120 to 141 atoms): 1 to 3 s each on one shared H100.", "rev-vdW-DF2 relaxation of a slab in our DFT code, 10 runs (120 to 141 atoms): 207 to 1,936 s each on 16 vCPUs (AMD EPYC, Intel Xeon).", "rev-vdW-DF2 single point on a slab in our DFT code, with a search for lower electronic states, 7 runs (120 to 141 atoms): 76 to 1,817 s each on 16 vCPUs (AMD EPYC, Intel Xeon).", "a search for a fragment's poses with the learned potential PET-MAD (121 atoms): 1,047 s on 16 vCPUs (AMD EPYC).", "a search for a fragment's poses among spectators with the learned potential PET-MAD (141 atoms): 1,335 s on 16 vCPUs (AMD EPYC).", "a search for spectators' places around a held fragment with the learned potential PET-MAD (141 atoms): 233 s on 16 vCPUs (Intel Xeon).", "r²SCAN+rVV10 single point on a slab in our DFT code, with a search for lower electronic states, 4 runs (120 to 141 atoms): 334 to 882 s each on 16 vCPUs (AMD EPYC, Intel Xeon).", "optB88-vdW single point on a slab in our DFT code, with a search for lower electronic states, 4 runs (120 to 141 atoms): 61 to 109 s each on 16 vCPUs (AMD EPYC).", "RPBE single point on a slab in our DFT code, with a search for lower electronic states, 4 runs (120 to 141 atoms): 68 to 219 s each on 16 vCPUs (AMD EPYC, Intel Xeon).", "rev-vdW-DF2 force constants of an adsorbate by finite differences in our DFT code, 4 runs (141 atoms): 1,980 to 3,931 s each on 16 vCPUs (Intel Xeon).", "rev-vdW-DF2 relaxation with a molecule's height held in our DFT code, with the learned potential PET-MAD choosing the steps, 2 runs (141 atoms): 755 to 1,127 s each on 16 vCPUs (AMD EPYC, Intel Xeon)."]}